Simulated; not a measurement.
{"formula": "Na3Sr2US6", "space_group": "C2/m", "property": "electric field gradients and quadrupole couplings", "method": {"name": "r²SCAN+rVV10", "program": "dft", "known_error": "In our tests on 74 crystals, none a known magnet or with a U, 83 quadrupole couplings lay typically 10% from the measured ones, but small ones can be far off, and in four salts with nearly degenerate d orbitals Fe's Mössbauer splittings were mostly 1.6 to 3 times too large."}, "notes": ["The gradients are for atoms at rest. Vzz is the tensor's principal value of largest size. A coupling is the size of eQVzz/h, for the isotope's tabulated quadrupole moment Q (Stone, IAEA, INDC(NDS)-0833, 2021). A site's number counts its element's sites in the structure's order.", "Spin–orbit coupling is left out, which can move the gradients at and beside U. In our tests it moved some heavy elements' by next to nothing, and Bi's in Bi₂Se₃ by over half.", "The gradients are those of the magnetic state, whose order, uneven filling of the orbitals or slight distortion can give a site a gradient or an asymmetry that the structure's symmetry forbids. Where it makes a site's atoms differ, the largest is given. An NQR line leaves out the hyperfine field of that order, which would split it.", "The remaining notes are on the crystal's structure and ground state.", "A partly filled 5f shell has several states in r²SCAN, and a calculation can end in one that is up to 0.1 eV per atom above the lowest, with another gap and another ranking of the magnetic orders.", "The ground state's moments on uranium are the spins alone, without the orbital moments that spin–orbit coupling brings. The real moments on uranium, and their order, may be quite different, or they may vanish.", "r²SCAN puts the filled 5f levels of uranium too high and the empty ones too low, so the real gap may be much wider than r²SCAN's.", "With spin–orbit coupling a gap in r²SCAN+rVV10 is usually too narrow, so it needn't be nearer the real one than the gap without.", "r²SCAN+rVV10 can choose the wrong magnetic order, or give one to a crystal that really has none."], "caution": "Some of these results are doubtful; see the notes after them.", "structure": {"cell": {"a": 7.184, "b": 12.439, "c": 6.955, "beta": 110.47}, "sites": [["Na", "2a", 0, 0, 0], ["Na", "4g", 0, 0.3334, 0], ["Sr", "4h", 0, 0.167, 0.5], ["U", "2d", 0, 0.5, 0.5], ["S", "4i", 0.2775, 0, 0.7299], ["S", "8j", 0.2305, 0.3491, 0.7379]], "relaxed_in": "r²SCAN+rVV10", "starting_structure": "a calculated one from the Alexandria database"}, "values": {"sites": {"Na1": {"Vzz_1e21_V_per_m2": 1.06, "asymmetry": 0.42, "Vzz_axis": "towards a neighbouring S", "isotope": "23Na", "quadrupole_coupling_size_MHz": 2.66, "highest_NQR_line_MHz": 1.37}, "Na2": {"Vzz_1e21_V_per_m2": -0.49, "asymmetry": 0.37, "Vzz_axis": "towards a neighbouring S", "isotope": "23Na", "quadrupole_coupling_size_MHz": 1.23, "highest_NQR_line_MHz": 0.629}, "Sr": {"Vzz_1e21_V_per_m2": 2.82, "asymmetry": 0.2, "isotope": "87Sr", "quadrupole_coupling_size_MHz": 20.8, "highest_NQR_line_MHz": 3.45}, "U": {"Vzz_1e21_V_per_m2": null}, "S1": {"Vzz_1e21_V_per_m2": -1.14, "asymmetry": 0.92, "isotope": "33S", "quadrupole_coupling_size_MHz": 1.91, "highest_NQR_line_MHz": 1.08}, "S2": {"Vzz_1e21_V_per_m2": 1.34, "asymmetry": 0.57, "isotope": "33S", "quadrupole_coupling_size_MHz": 2.25, "highest_NQR_line_MHz": 1.19}}}, "ground_state": {"method": "r²SCAN+rVV10", "program": "dft", "energy_above_hull_meV_per_atom": 0, "magnetic_order": "antiferromagnetic"}, "notes_on_the_results": {"notes": ["In 10²¹ V/m², Vzz comes out as −4.75 (asymmetry 0.14) at U. That isn't given as a value, since the f shell may be partly filled, and this calculation can't be relied on for which of its orbitals are filled.", "Where the asymmetry is near 1, Vzz's sign and axis say little."]}, "run_times": {"this_property": ["r²SCAN+rVV10 single point with electric field gradients (24 atoms, 80 k-points, spin-polarised): 45 s on 16 vCPUs (AMD EPYC)."]}}